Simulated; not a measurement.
{"property": "capture of carriers at a defect's level", "host": "α-quartz SiO₂", "formula": "SiO2", "space_group": "P3_221", "defect": "Hf on a site of Si next to an interstitial F", "symbol": "Hf_Si–F_i", "level": "(0/-1)", "method": "Every value is calculated by DFT, and not measured, in our plane-wave PAW DFT code. Each is under its method's name: the screened hybrid HSE06; DD-r²SCAN, which is r²SCAN with a share of 1/ε∞ = 0.417 of unscreened exact exchange; the middle-range hybrid HISS; or plain r²SCAN, whose gap is too narrow. The cell has 144 sites, on r²SCAN's lattice, with one mean-value k-point and smooth cutoffs centred on 510 eV (HSE06 and HISS) and 570 eV (DD-r²SCAN and r²SCAN). Each charge's start came from a search of many sites, shapes and spins in r²SCAN and HSE06, on an earlier build. HSE06 relaxed those starts. To find two states that a downhill path joins, one charge's structure is then given the other charge and relaxed. Each method relaxed both states at those spins, and followed each along the line through the minima, with closed shells kept unpolarised. Lower electronic states were searched for at both minima's structures, and not at the other points. The points take a looser SCF tolerance than the default, which moved a test's energy by under 0.2 meV. Where the carrier leaves its orbital on the defect, the difference of the two curves is extended as a straight line. Levels have Kumagai and Oba's correction (Phys. Rev. B 89, 195205), and count from that method's own band edges. The ions beyond the cell are added, as a second vibration that a point charge displaces, to the relaxation energies, Huang–Rhys factors, light, barriers and cross-sections. Cross-sections follow Alkauskas, Yan and Van de Walle (Phys. Rev. B 90, 075202), on each method's anharmonic curves. All take HSE06's electron–phonon coupling with the bands within 26 meV of the edge, uncorrected for the cell's charge, and a point charge's Sommerfeld factor at HSE06's harmonic mean mass. That analysis is by our own code. There is no spin–orbit coupling, dispersion term, vibrational entropy or narrowing of the gap by vibrations.", "lab_check": {"result": "This kind missed most of the marks that were set before it was compared with measurements. Only its levels passed. The figures are HSE06's, mostly for Si, Ge and GaN, and no gate oxide or silicon nitride was checked.", "levels": "Passed in HSE06 and DD-r²SCAN, and missed in the other two. 55 of 57 were found, and missed by 0.13 eV on average (10% of the gap), and by up to 0.67. DD-r²SCAN's missed by 0.13, HISS's by 0.18 and r²SCAN's by 0.28. Differences within a host missed by 0.14 eV, which is 90% of their mean size, though those over 0.2 eV had the right sign in 93% of pairs. The only three in oxides (Ga₂O₃ and ZnO) were all about 0.4 eV too shallow (34 to 71% of their depth). HSE06's gaps of GaN and AlN are 8% too narrow, and the other hybrids' 5 to 16% too wide. Oxides' gaps may be further off.", "relaxation_energies": "Missed. 20 were too large by 0.17 eV on average (53% of the measured mean), as an offset and not a factor, and the other hybrids' were larger still. In GaN about 0.07 eV of that comes from how the measured ones are defined. Changes within a host were good to 28%, and those over 0.1 eV had the right sign in 96% of pairs. Ten phonon energies were 37% too low, largely as they leave out the ions beyond the cell.", "light": "Missed. All 16 energies were too low, by 0.45 eV on average (17%; DD-r²SCAN's missed by 12% and HISS's by 11%) and by up to 1.3 in ZnO, though changes over 0.2 eV within a host all had the right sign. Ten widths in GaN were within 11% on average, but their order was unreliable.", "cross_sections": "Missed badly. 30 of 44 got a value. The 16 that release under three times their relaxation energy were off by a median factor of 10, and by up to 10⁵. The other 14 were off by a median factor of about 6,000, and by up to 10¹⁰ or more, nearly all too low, as were all 7 at attractive centres.", "barriers": "Missed. The cross-sections' own had a value for only 11, which missed by 0.02 eV on average, or as much as their size. Of the 16 classical barriers on the curves, 8 were under 0.1 eV, and the rest were 0.12 to 2.3 eV. So a high barrier or a small cross-section here doesn't show that the real capture is slow."}, "known_error": "A random sample, of 69 levels of 25 defects, was repeated in HSE06 in a cell about twice as large, at one k-point. In gaps over 2 eV the levels moved by 0.3% of the gap on average, the relaxation energies by 1.5% of their mean and the barriers by 5% of theirs. In narrower gaps those were 1.3%, 7% and 27%, the last mostly in a few cases. Cross-sections typically moved under twofold, but at worst by over 10⁵ (in Ge). By the later, fuller set of those repeats, about one in nine distances between the minima, and one in seven Huang–Rhys factors, moved by 10% or more. Searching 26 crossings in all coordinates changed their barriers by about 20% of their mean, and lowered 5 by over 0.1 eV. In a small cell, VASP's HSE06 repeated 172 sums of the two relaxation energies to 0.3% of their mean in the wider gaps, and to 0.5% in the narrower. In one more it ended in another electronic state, and was 55% higher. A barrier that rests on an extended curve is rough. Searching 61 defects again, with three times the random moves, found a lower state at 7 of their 183 stable charges (4%).", "definitions": "Q is the mass-weighted distance along the straight line from the higher charge's minimum (x = 0) to the lower's (x = 1). A charge's relaxation energy is its energy at the other's structure above its own minimum. Its phonon energy is from the cell's curvature along Q about that minimum, and its Huang–Rhys factor counts the phonons in its relaxation. A barrier on the curves is the least classical energy at which the two states meet, with the carrier at its band's edge. Tunnelling or a crossing off the line can make a real activation energy far lower, and a repulsive centre's field adds to it. Marcus's is (released − λ)²/4λ, for the mean relaxation energy λ, where the two are within twofold. A capture is inverted if it releases more than the final charge's relaxation energy. Light's energies are vertical ones, between the level and that band's edge. They're given where they lie in the gap and both charges keep the carrier on the defect, and don't show that it glows. A width is at half height, for a Gaussian. It takes one vibration along the line for all those in the cell, and so is narrower than they would give wherever soft and stiff ones both take part. A cross-section is for direct capture by many phonons alone, into one final structure, and is the coefficient over √(3kT/m), with the density-of-states mass. It leaves out capture through excited or hydrogen-like states, other vibrations, Auger capture and light, so a real one can be far larger. The carrier is taken to be in its band, though many oxides trap holes by themselves. A host's atom between the sites, with an empty site beside it, has sometimes just swung aside by about 1 Å, with its bonds whole. A small v is a vacancy.", "notes_with_values_in_HSE06_unless_they_name_another_method": ["Some of these results are doubtful; see the notes after them."], "band_gap_eV": {"HSE06": 7.82, "DD-r²SCAN": 10.58, "HISS": 8.97, "r²SCAN": 6.61}, "level_above_valence_band_eV": {"HSE06": 1.83, "DD-r²SCAN": 3.47, "HISS": 2.35, "r²SCAN": 1.08}, "distance_between_the_minima_u½Å": {"HSE06": 3.72, "DD-r²SCAN": 3.91, "HISS": 3.89, "r²SCAN": 3.56}, "longest_move_of_an_atom_Å": {"HSE06": 0.38, "DD-r²SCAN": 0.34, "HISS": 0.36, "r²SCAN": 0.38}, "part_of_each_relaxation_energy_from_ions_beyond_the_cell_eV": 0.33, "states": [{"charge": 0, "net_spin_μB": 1, "structure_in_HSE06": "One F lies between the sites, with 3 O at 2.03 to 2.55 Å, 1 Hf at 2.05 Å and 1 Si at 2.43 Å. One Hf lies on a 4-fold site of Si, with 4 O at 1.91 to 2.10 Å and 1 F at 2.05 Å. Those two atoms are 2.05 Å apart.", "relaxation_is_a_rough_one_from_an_extended_curve_in": "r²SCAN", "relaxation_energy_eV": {"HSE06": 1.38, "DD-r²SCAN": 1.9, "HISS": 1.78, "r²SCAN": 0.95}, "phonon_energy_meV": {"HSE06": 34, "DD-r²SCAN": 33, "HISS": 34, "r²SCAN": 31}, "Huang_Rhys_factor": {"HSE06": 33.0, "DD-r²SCAN": 50.0, "HISS": 46.0, "r²SCAN": 23.0}}, {"charge": -1, "net_spin_μB": 0, "structure_in_HSE06": "One F lies between the sites, with 1 Hf at 1.99 Å, 9 O at 2.48 to 3.07 Å and 2 Si at 2.63 to 2.72 Å. One Hf lies 0.30 Å from a 4-fold site of Si, with 4 O at 1.95 to 2.00 Å and 1 F at 1.99 Å. Those two atoms are 1.99 Å apart. Only an atom's twelve nearest neighbours are counted, and others may be as near as the last.", "relaxation_energy_eV": {"HSE06": 2.18, "DD-r²SCAN": 2.24, "HISS": 2.24, "r²SCAN": 1.96}, "phonon_energy_meV": {"HSE06": 30, "DD-r²SCAN": 31, "HISS": 30, "r²SCAN": 30}, "Huang_Rhys_factor": {"HSE06": 63.0, "DD-r²SCAN": 65.0, "HISS": 66.0, "r²SCAN": 57.0}}], "electron_capture": {"reaction": "Hf_Si–F_i(0) + e⁻ → Hf_Si–F_i(-1)", "centre": "neutral", "energy_released_eV": {"HSE06": 5.99, "DD-r²SCAN": 7.11, "HISS": 6.62, "r²SCAN": 5.53}, "Marcus's_barrier_eV": {"HSE06": 2.49, "DD-r²SCAN": "over 2.5", "HISS": "over 2.5"}, "emitted_light_eV": {"HSE06": 3.81, "DD-r²SCAN": 4.87, "HISS": 4.38, "r²SCAN": 3.57}, "its_width_at_0_K_eV": {"HSE06": 0.81, "DD-r²SCAN": 0.79, "HISS": 0.79, "r²SCAN": 0.79}, "absorbed_light_that_frees_the_carrier_eV": {"HSE06": 7.37, "DD-r²SCAN": 9.01, "HISS": 8.4}, "doubts_on_the_cross_section": "The coupling along the line is very weak, as it is where symmetry forbids it, so other vibrations, or a band just past the edge, may carry the capture.", "direct_multiphonon_cross_section_at_300_K_cm²": {"HSE06": "under 1e-24", "DD-r²SCAN": "under 1e-24", "HISS": "under 1e-24", "r²SCAN": "under 1e-24"}, "in_HSE06": {"coupling_eV_per_u½Å": 0.0025, "coupling_taken_at": "Hf_Si–F_i(0)", "Sommerfeld_factor_at_300_K": 1.0}}, "hole_capture": {"reaction": "Hf_Si–F_i(-1) + h⁺ → Hf_Si–F_i(0)", "centre": "attractive", "energy_released_eV": {"HSE06": 1.83, "DD-r²SCAN": 3.47, "HISS": 2.35, "r²SCAN": 1.08}, "barrier_rests_on_an_extended_curve_in": "HSE06, DD-r²SCAN, HISS and r²SCAN", "barrier_on_the_curves_eV": {"HSE06": 0.02, "HISS": 0.08, "r²SCAN": 0.01}, "Marcus's_barrier_eV": {"HSE06": 0.0, "DD-r²SCAN": 0.24, "HISS": 0.01}, "emitted_light_eV": {"HSE06": 0.45, "DD-r²SCAN": 1.57, "HISS": 0.57}, "its_width_at_0_K_eV": {"DD-r²SCAN": 0.64}, "absorbed_light_that_frees_the_carrier_eV": {"HSE06": 4.01, "DD-r²SCAN": 5.71, "HISS": 4.59, "r²SCAN": 3.04}, "doubts_on_the_cross_section": "A value over 1.0e-14 cm² passes what s-wave scattering allows at 300 K, so it only shows that the capture is very fast.", "direct_multiphonon_cross_section_at_300_K_cm²": {"HSE06": 1.7e-12, "DD-r²SCAN": 3e-16, "HISS": 4.9e-13, "r²SCAN": 2.4e-12}, "its_range_among_the_hybrids_in_decades": 3.8, "in_HSE06": {"coupling_eV_per_u½Å": 0.026, "coupling_taken_at": "Hf_Si–F_i(0)", "Sommerfeld_factor_at_300_K": 63.0, "coefficient_at_300_K_cm³_per_s": 9.6e-06, "cross_section_cm²": {"150 K": 3.2e-12, "450 K": 1.1e-12}, "its_activation_energy_near_300_K_eV": -0.02}}, "agreement_between_methods": {"the_level_lies": {"in the gap's lower half": "HSE06, DD-r²SCAN, HISS and r²SCAN"}, "the_lower_barrier_on_the_curves_is": {"the hole's": "HSE06, DD-r²SCAN, HISS and r²SCAN"}, "the_electron's_capture_is": {"inverted": "HSE06, DD-r²SCAN, HISS and r²SCAN"}, "the_hole's_capture_is": {"inverted": "HSE06, DD-r²SCAN, HISS and r²SCAN"}, "range_of_λ_among_the_hybrids_as_percent_of_its_mean": 15}, "atoms_in_HSE06": {"orbital_that_takes_the_carrier": "By Löwdin's projections at x = 0.5 and one k-point, which can make like atoms differ, it has 60% on O4 (mostly p), 22% on F1 (mostly p) and 6% on O6 (mostly p), and 1% on the half of the atoms that is furthest from the defect.", "bonds_and_near_distances_that_change_most_Å_from_0_to_-1": ["F1–O4 2.03 → 2.54", "O4–Hf1 2.097 → 1.983", "O4–Si1 1.666 → 1.590", "O3–Hf1 1.933 → 1.999", "F1–Hf1 2.047 → 1.992", "O2–Hf1 1.917 → 1.970", "O1–Hf1 1.912 → 1.950"], "columns": "atom | place at x = 0, in Å from the defect's middle | move to x = 1, in Å | moments at x = 0 and 1, in μB | Bader charges likewise", "nearest_atoms": ["F1 | -0.41 0.12 0.93 | 0.17 -0.30 0.15 | 0.28 0.00 | -0.61 -0.79", "Hf1 | 0.41 -0.12 -0.93 | -0.06 0.07 0.11 | 0.00 0.00 | 2.77 2.78", "O1 | -0.66 -1.51 -1.70 | -0.04 0.05 0.03 | 0.00 0.00 | -1.50 -1.53", "O2 | 1.90 -0.84 0.05 | 0.10 0.07 -0.05 | 0.00 0.00 | -1.49 -1.52", "O3 | 1.39 0.63 -2.42 | 0.02 -0.08 0.01 | 0.00 0.00 | -1.51 -1.54", "O4 | -0.72 1.58 -0.45 | 0.18 0.12 -0.16 | 0.64 0.00 | -1.02 -1.53", "Si1 | -0.50 2.55 0.88 | 0.01 -0.04 -0.12 | 0.01 0.00 | 3.34 3.33", "O5 | -1.42 2.14 2.12 | 0.02 -0.14 -0.12 | 0.00 0.00 | -1.67 -1.67", "O6 | -0.94 3.92 0.17 | -0.09 0.05 0.12 | 0.04 0.00 | -1.65 -1.67"]}, "curves_in_HSE06": {"columns": "x | Q in u½Å | the cell's energy in eV above its own minimum, of Hf_Si–F_i(0) | of Hf_Si–F_i(-1). Brackets mark a point that the curve leaves out, as one charge's electrons are changing their state there or before it, and a dash one that wasn't obtained.", "points": ["-0.92 | -3.44 | 2.655 | 9.345", "-0.72 | -2.68 | 1.445 | 6.989", "-0.51 | -1.89 | 0.637 | 4.935", "-0.29 | -1.08 | 0.189 | 3.361", "0.00 | 0.00 | 0.000 | 1.847", "0.25 | 0.93 | 0.109 | 0.976", "0.50 | 1.86 | 0.388 | 0.411", "0.75 | 2.79 | 0.753 | 0.098", "1.00 | 3.72 | (1.048) | 0.000", "1.29 | 4.82 | (1.231) | 0.128", "1.64 | 6.11 | – | 0.591", "1.99 | 7.42 | – | 1.400", "2.36 | 8.78 | – | 2.613"]}, "host_crystal": {"primitive_cell_Å": ["4.9192 0.0000 0.0000", "-2.4596 4.2602 0.0000", "0.0000 0.0000 5.4160"], "supercell_matrix": [[-2, 1, 0], [-2, -3, 0], [2, 1, 2]], "nearest_image_Å": 13, "means_over_directions_in_r²SCAN": {"optical_permittivity": 2.4, "static_permittivity": 4.5, "mean_longitudinal_optical_phonon_meV": 124}, "masses_of_one_band_and_valley_in_HSE06": {"electron": {"density_of_states": 0.49, "harmonic_mean": 0.49}, "hole": {"density_of_states": 4.2, "harmonic_mean": 3.0}}}, "notes_on_the_results": {"notes_with_values_in_HSE06_unless_they_name_another_method": ["This Hf_Si–F_i(0) lies 0.07 eV above the lowest that was found at that charge, and so is metastable. The level between the two charges' lowest states is at 1.90 eV from the valence band's edge.", "In HSE06 the carrier changes its orbital on the defect between the minima. The curves keep to one orbital, so barriers beyond that change are less sure.", "A level that involves a strongly relaxed state can depend on the cell. "]}, "run_times": ["HSE06 relaxation and search for lower electronic states in our DFT code, 4 runs (145 atoms): 18 to 36 s each on one H100.", "HSE06 in our DFT code: both charges' relaxations, the points of both curves, and the searches for lower electronic states (145 atoms): 128 s on one H100.", "HSE06 relaxation of the perfect supercell, and band edges in the primitive cell, in our DFT code (144 atoms): 15 s on one H200.", "HSE06 electron–phonon couplings with the band edges in our DFT code (145 atoms): 116 s on one H100.", "DD-r²SCAN in our DFT code: both charges' relaxations, the points of both curves, and the searches for lower electronic states (145 atoms): 290 s on one H100.", "DD-r²SCAN relaxation of the perfect supercell, and band edges in the primitive cell, in our DFT code (144 atoms): 16 s on one H200.", "HISS in our DFT code: both charges' relaxations, the points of both curves, and the searches for lower electronic states (145 atoms): 212 s on one H100.", "HISS relaxation of the perfect supercell, and band edges in the primitive cell, in our DFT code (144 atoms): 24 s on one H200.", "r²SCAN in our DFT code: both charges' relaxations, the points of both curves, and the searches for lower electronic states (145 atoms): 734 s on 32 vCPUs (AMD EPYC 9755).", "r²SCAN relaxation of the perfect supercell, and band edges in the primitive cell, in our DFT code (144 atoms): 10 s on 32 vCPUs (AMD EPYC)."]}